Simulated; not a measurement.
{"material": "amorphous AlN", "defect": "Ir in place of Al", "method": "These results are calculated by density functional theory, in the hybrid HSE06 unless a key names another functional. The film is modelled by 6 periodic cells, with no surface, which were chosen from 12 for a low energy and a wide gap. First the learned potential PET-MAD-S 1.6 quenched them from the melt at about 100 K/ps, with springs to keep hot anions from pairing. r²SCAN then aged each by keeping whichever of over 100 local disturbances lowered it, and r²SCAN+rVV10 relaxed it to zero stress. Plain r²SCAN then relaxed its atoms once more. Each site is a random Al atom of a cell. The film only relaxes about the defect, and isn't melted or annealed with it, so an impurity that was there during growth may be bonded otherwise. Our plane-wave PAW DFT code relaxed each charge at fixed volume and spin, first in r²SCAN (500 eV) from distorted starts and from the neighbouring charges' structures, and then in HSE06 (450 eV) from the best of those, at the k-point (¼, ¼, ¼), with Γ too for the band edges. Spin–orbit coupling and zero-point motion are left out. Charged cells have Kumagai and Oba's correction, and vertical levels that of Gake et al., both in our own code, with the film's dielectric constants from perturbation theory in r²SCAN, at Γ in one to three of its cells.", "known_error": "In our tests, mostly on vacancies, H and main-group guests in oxides and nitrides, a site's thermodynamic level in HSE06 moved by 0.05 eV in VASP at the same structures (root mean square), by 0.2 in a cell four times as large, and by 0.2 with 60% more starts, which moved a mean of six sites by 0.1. Most hardly moved, and a few by 1 eV or more. Those starts moved HSE06's vertical levels by 0.4 eV, and formation energies in both HSE06 and r²SCAN by 0.2, apart from two sites in Si₃N₄. Where we compared them, HSE06's gaps of such cells lay from about 1.5 eV under measured ones (SiO₂ and AlN) to about 1 over (Nb₂O₅), so whether a level near an edge is in a real film's gap isn't settled.", "check_against_measurements": "We found no measured level of an identified defect in an amorphous nitride. In HSE06, eleven vertical levels in amorphous oxides were 0.9 eV from measured absorption, photoemission and detrapping energies (root mean square), which misses our bar of 0.6, though an absorption also has the attraction that these leave out. The error in a change was 1.2 eV, against 2.1 for predicting none. HSE06's thermodynamic levels in two silicate glasses failed against redox potentials in melts: under 80% of pairs were in order, and changes were worse than predicting none. A melt compensates each charge and these cells don't, and the errors follow the defect's charge, by about 1 eV for each unit.", "definitions": "A level is the Fermi level at which two relaxed charges are equal in energy, whatever barrier lies between them. A vertical level keeps the atoms of its first charge, and has no attraction between electron and hole. Each method's edges are its own highest filled and lowest empty levels of the same cell with nothing added. They can be tail states, and they and the film's own traps can lie on the miscoordinated atoms that a fast quench leaves. U is the level at which a charge gains an electron less that at which it loses one. It is given only at sites where every carrier is on or beside the defect, and the spin on the Ir changes in both steps with no bond between anions made or broken, so its mean needn't be the difference of the mean levels. A carrier counts as spread if under about half of it lies in a sphere of 15 atoms' volume. So small a cell can't hold a shallow, hydrogen-like state. A state with no unpaired electron is spin-restricted. Each method has its own state of each charge, which is the lowest that it found, except that one with a spread carrier has to be 0.7 eV lower to count, and one with a carrier trapped elsewhere 0.5 eV. Charges that weren't tried can be lower, as the film itself can trap further carriers. A bond is any contact within 0.45 Å of the covalent radii's sum that no third atom bridges at over 80°. Formation energies have the Fermi level at the method's own valence edge, and exchange atoms with fcc Ir and fcc Al. They leave out what the glass itself gained, where undoing the defect shows a gain. If the Ir held all the change, its formal valence would be the charge plus 3. An atom's spin or share is that in its Voronoi cell.", "charges_tried": ["+2", "+1", "0", "−1", "−2"], "site": "5 of 6", "place_angstrom": [10.29, 4.78, 3.6], "bonds_of_the_Al_that_was_there_in_r2scan": "N at 1.90, N at 1.92, N at 1.93, N at 1.93 Å", "the_host_cells_atoms_by_number_of_bonds_in_r2scan": {"Al": {"3": 2, "4": 50, "5": 2}, "N": {"3": 3, "4": 48, "5": 3}}, "structure_before_relaxing_made_from_the_r2scan_host": {"lattice_angstrom": [[10.479, -0.015, 0.032], [-0.015, 10.631, 0.062], [0.032, 0.062, 10.522]], "positions_angstrom": {"Al1": [3.15, 1.69, 5.89], "Al2": [1.75, 6.84, 5.74], "Al3": [6.52, 10.63, 10.24], "Al4": [8.08, 7.09, 2.48], "Al5": [2.25, 2.77, 8.8], "Al6": [0.48, 4.71, 6.62], "Al7": [5.97, 8.87, 3.47], "Al8": [9.98, 8.97, 7.02], "Al9": [8.47, 1.55, 9.95], "Al10": [3.83, 9.45, 5.52], "Al11": [2.97, 8.74, 2.9], "Al12": [4.85, 1.46, 7.86], "Al13": [4.55, 6.6, 1.9], "Al14": [8.0, 0.51, 7.07], "Al15": [7.97, 5.59, 5.41], "Al16": [8.32, 9.63, 1.28], "Al17": [0.63, 9.84, 2.33], "Al18": [9.01, 6.24, 8.34], "Al19": [2.17, 10.35, 8.19], "Al20": [5.87, 0.84, 5.16], "Al21": [10.29, 8.22, 10.36], "Al22": [2.81, 4.69, 3.76], "Al23": [1.4, 5.69, 9.27], "Al24": [7.61, 2.98, 6.95], "Al25": [4.69, 9.55, 8.3], "Al26": [9.5, 5.53, 0.59], "Al27": [3.67, 4.59, 6.86], "Al28": [9.61, 3.19, 1.52], "Al29": [6.46, 1.45, 2.33], "Al30": [1.29, 6.65, 1.68], "Al31": [5.45, 3.51, 4.5], "Al32": [6.77, 8.62, 6.18], "Al33": [7.8, 8.93, 8.92], "Al34": [0.27, 1.67, 6.6], "Al35": [8.44, 10.18, 4.32], "Al36": [1.11, 10.14, 5.19], "Al37": [10.3, 7.6, 4.13], "Al38": [8.29, 2.49, 4.54], "Al39": [2.15, 4.25, 1.29], "Al40": [4.29, 5.2, 9.83], "Al41": [3.2, 1.28, 3.08], "Al42": [3.3, 7.14, 7.7], "Al43": [6.4, 7.1, 0.09], "Al44": [0.46, 1.57, 3.57], "Al45": [6.67, 4.56, 1.71], "Al46": [0.76, 0.87, 0.32], "Al47": [4.6, 3.0, 1.59], "Al48": [9.87, 3.48, 9.01], "Al49": [4.78, 6.69, 4.98], "Al50": [6.12, 6.61, 7.74], "Al51": [3.08, 8.1, 10.41], "Al52": [7.17, 4.3, 9.81], "Al53": [3.65, 0.27, 0.32], "N54": [0.52, 8.19, 5.66], "N55": [8.35, 9.56, 6.15], "N56": [5.46, 4.02, 0.19], "N57": [6.38, 1.46, 6.85], "N58": [1.44, 0.96, 2.08], "N59": [7.03, 8.83, 0.12], "N60": [2.55, 4.32, 9.96], "N61": [4.51, 6.86, 0.05], "N62": [4.45, 1.88, 4.63], "N63": [1.21, 5.18, 4.79], "N64": [0.7, 3.12, 7.72], "N65": [4.61, 1.12, 1.71], "N66": [10.1, 2.3, 10.51], "N67": [3.46, 7.63, 5.92], "N68": [1.12, 8.05, 2.85], "N69": [10.17, 9.85, 0.72], "N70": [7.52, 0.82, 0.94], "N71": [9.23, 7.23, 1.07], "N72": [8.23, 4.23, 0.87], "N73": [10.2, 10.42, 3.93], "N74": [2.76, 10.07, 4.18], "N75": [8.03, 3.07, 8.78], "N76": [2.99, 3.21, 2.56], "N77": [7.16, 3.85, 5.32], "N78": [7.3, 1.01, 3.95], "N79": [6.04, 3.28, 2.76], "N80": [4.96, 0.36, 9.4], "N81": [1.91, 5.82, 7.39], "N82": [6.17, 8.52, 7.93], "N83": [3.09, 8.7, 8.66], "N84": [1.46, 1.66, 5.15], "N85": [6.47, 6.35, 1.88], "N86": [8.98, 1.88, 6.21], "N87": [9.02, 6.21, 3.88], "N88": [6.53, 6.78, 5.82], "N89": [3.71, 0.08, 6.93], "N90": [3.1, 9.31, 1.16], "N91": [3.58, 2.82, 7.44], "N92": [2.9, 5.79, 2.19], "N93": [2.22, 0.99, 9.6], "N94": [9.24, 5.37, 6.74], "N95": [5.63, 9.62, 5.1], "N96": [1.43, 7.2, 10.4], "N97": [7.24, 6.08, 9.14], "N98": [9.44, 8.08, 8.59], "N99": [7.76, 8.91, 3.01], "N100": [4.2, 4.88, 5.02], "N101": [8.02, 0.14, 8.86], "N102": [0.66, 10.47, 7.12], "N103": [4.56, 7.74, 3.34], "N104": [0.38, 4.84, 1.72], "N105": [4.53, 5.74, 8.02], "N106": [10.12, 5.24, 9.42], "N107": [9.69, 2.97, 3.39], "Ir108": [10.29, 4.78, 3.6]}}, "gap_in_hse06_ev": 3.39, "gap_in_r2scan_ev": 2.66, "levels": [{"charges": "+2/+1", "above_valence_edge_in_hse06_ev": 0.44, "below_conduction_edge_in_hse06_ev": 2.95, "above_valence_edge_in_r2scan_ev": -0.09}, {"charges": "+1/0", "above_valence_edge_in_hse06_ev": 0.96, "below_conduction_edge_in_hse06_ev": 2.43, "above_valence_edge_in_r2scan_ev": 0.54}, {"charges": "0/−1", "above_valence_edge_in_hse06_ev": 1.94, "below_conduction_edge_in_hse06_ev": 1.45, "above_valence_edge_in_r2scan_ev": 1.23}, {"charges": "−1/−2", "above_valence_edge_in_hse06_ev": 1.86, "below_conduction_edge_in_hse06_ev": 1.53, "above_valence_edge_in_r2scan_ev": 1.37}, {"charges": "0/−2", "above_valence_edge_in_hse06_ev": 1.9, "below_conduction_edge_in_hse06_ev": 1.49, "above_valence_edge_in_r2scan_ev": 1.3}], "vertical_levels": [{"from_charge": "+2", "to_charge": "+1", "above_valence_edge_in_hse06_ev": 1.71, "below_conduction_edge_in_hse06_ev": 1.68}, {"from_charge": "+1", "to_charge": "0", "above_valence_edge_in_hse06_ev": 1.76, "below_conduction_edge_in_hse06_ev": 1.63}, {"from_charge": "0", "to_charge": "+1", "above_valence_edge_in_hse06_ev": 0.07, "below_conduction_edge_in_hse06_ev": 3.32}, {"from_charge": "0", "to_charge": "−1", "above_valence_edge_in_hse06_ev": 2.83, "below_conduction_edge_in_hse06_ev": 0.56}, {"from_charge": "−1", "to_charge": "0", "above_valence_edge_in_hse06_ev": 0.33, "below_conduction_edge_in_hse06_ev": 3.06}, {"from_charge": "−1", "to_charge": "−2", "above_valence_edge_in_hse06_ev": 2.54, "below_conduction_edge_in_hse06_ev": 0.85}, {"from_charge": "−2", "to_charge": "−1", "above_valence_edge_in_hse06_ev": 1.21, "below_conduction_edge_in_hse06_ev": 2.18}], "u_by_charge_in_hse06_ev": {"+1": 0.52, "0": 0.97, "−1": -0.08}, "states_in_hse06": [{"charge": "+2", "unpaired_electrons": 0, "carriers": "on or beside the defect", "lowest_of_the_charges_tried_at_fermi_levels": "below 0.44 eV", "formation_energy_in_r2scan_ev": 5.77, "correction_included_in_hse06_ev": 1.05, "bonds_of_the_added_Ir": "N at 1.81, N at 1.91, N at 2.00, N at 2.04 Å", "other_minima": [{"uncorrected_energy_over_this_in_hse06_ev": 0.17, "unpaired_electrons": 2, "carriers": "some trapped elsewhere in the film"}], "unpaired_electrons_tried_in_either_method": [0, 2, 4], "starts": {"HSE06": 2, "r²SCAN": 19}, "largest_force_ev_per_angstrom": 0.006, "relaxed_positions_of_atoms_that_moved_over_0.15_angstrom": {"Al7": [6.11, 8.76, 3.51], "Al16": [8.44, 9.71, 1.3], "Al17": [1.15, 9.76, 1.88], "Al36": [1.22, 10.27, 5.25], "Al37": [10.37, 8.47, 3.97], "Al44": [0.5, 1.45, 3.49], "N71": [9.49, 7.14, 1.18], "N87": [8.86, 5.97, 3.83], "N90": [2.96, 9.37, 1.17], "N99": [7.94, 8.87, 3.08], "N104": [0.33, 4.66, 1.73]}}, {"charge": "+1", "unpaired_electrons": 1, "carriers": "on or beside the defect", "lowest_of_the_charges_tried_at_fermi_levels": "above 0.44 eV and below 0.96 eV", "formation_energy_in_r2scan_ev": 5.68, "correction_included_in_hse06_ev": 0.38, "bonds_of_the_added_Ir": "N at 1.94, N at 2.01, N at 2.04, N at 2.04 Å", "atoms_with_most_spin": [{"atom": "Ir108", "spin": 0.59}, {"atom": "N87", "spin": 0.12, "from_the_added_atom_angstrom": 2.0, "bonds": "Al at 1.94, Al at 1.98, Ir at 2.01, Al at 2.01 Å"}], "other_minima": [{"uncorrected_energy_over_this_in_hse06_ev": 1.02, "unpaired_electrons": 3}], "unpaired_electrons_tried_in_either_method": [1, 3, 5], "starts": {"HSE06": 2, "r²SCAN": 22}, "largest_force_ev_per_angstrom": 0.041, "relaxed_positions_of_atoms_that_moved_over_0.15_angstrom": {"Al17": [0.78, 9.81, 2.23], "Al37": [10.29, 7.98, 4.11], "N71": [9.41, 7.15, 1.17], "N73": [10.23, 10.25, 3.9], "N87": [9.09, 6.41, 3.98], "N104": [0.33, 4.67, 1.7]}}, {"charge": "0", "unpaired_electrons": 0, "carriers": "on or beside the defect", "lowest_of_the_charges_tried_at_fermi_levels": "above 0.96 eV and below 1.90 eV", "formation_energy_in_r2scan_ev": 6.22, "bonds_of_the_added_Ir": "N at 2.01, N at 2.05, N at 2.05, N at 2.08 Å", "other_minima": [{"uncorrected_energy_over_this_in_hse06_ev": 0.32, "unpaired_electrons": 2}], "unpaired_electrons_tried_in_either_method": [0, 2, 4], "starts": {"HSE06": 2, "r²SCAN": 14}, "largest_force_ev_per_angstrom": 0.031, "relaxed_positions_of_atoms_that_moved_over_0.15_angstrom": {"Al2": [1.83, 6.97, 5.89], "Al28": [9.57, 3.07, 1.38], "Al30": [1.13, 6.67, 1.68], "Al37": [10.53, 7.39, 4.23], "N63": [1.19, 5.51, 4.83], "N66": [10.08, 2.22, 10.37], "N71": [9.44, 7.1, 1.18], "N104": [0.32, 4.58, 1.62], "N107": [9.62, 2.81, 3.21]}}, {"charge": "−1", "unpaired_electrons": 1, "carriers": "on or beside the defect", "formation_energy_in_r2scan_ev": 7.45, "correction_included_in_hse06_ev": -0.02, "bonds_of_the_added_Ir": "N at 1.94, N at 2.07, N at 2.09, Al at 2.49 Å", "atoms_with_most_spin": [{"atom": "Ir108", "spin": 0.64}, {"atom": "N63", "spin": 0.11, "from_the_added_atom_angstrom": 1.9, "bonds": "Al at 1.85, Ir at 1.94, Al at 1.95, Al at 2.02 Å"}], "other_minima": [{"uncorrected_energy_over_this_in_hse06_ev": 0.35, "unpaired_electrons": 3}], "unpaired_electrons_tried_in_either_method": [1, 3], "starts": {"HSE06": 3, "r²SCAN": 18}, "largest_force_ev_per_angstrom": 0.019, "relaxed_positions_of_atoms_that_moved_over_0.15_angstrom": {"Al2": [1.83, 6.89, 5.88], "Al6": [0.34, 4.66, 6.82], "Al22": [2.89, 4.76, 3.64], "Al28": [9.73, 3.32, 1.61], "Al36": [1.03, 9.78, 5.12], "Al37": [10.51, 7.04, 4.18], "Al44": [0.48, 1.4, 3.5], "N63": [1.42, 5.65, 4.56], "N84": [1.37, 2.11, 5.06], "N87": [8.89, 6.28, 3.92], "N92": [2.99, 5.77, 2.05], "N102": [0.72, 10.48, 6.96], "N104": [0.47, 4.81, 1.55], "N107": [9.71, 2.75, 3.38], "Ir108": [11.02, 3.91, 4.47]}}, {"charge": "−2", "unpaired_electrons": 0, "carriers": "on or beside the defect", "lowest_of_the_charges_tried_at_fermi_levels": "above 1.90 eV", "formation_energy_in_r2scan_ev": 8.83, "correction_included_in_hse06_ev": 0.35, "bonds_of_the_added_Ir": "N at 1.98, N at 2.12, N at 2.17, Al at 2.42, Al at 2.48 Å", "other_minima": [{"uncorrected_energy_over_this_in_hse06_ev": 0.81, "unpaired_electrons": 2}], "unpaired_electrons_tried_in_either_method": [0, 2, 4], "starts": {"HSE06": 2, "r²SCAN": 17}, "largest_force_ev_per_angstrom": 0.017, "relaxed_positions_of_atoms_that_moved_over_0.15_angstrom": {"Al2": [1.83, 6.92, 5.89], "Al6": [0.37, 4.62, 6.71], "Al28": [9.73, 3.31, 1.63], "Al36": [1.03, 9.81, 5.13], "Al37": [10.52, 7.04, 4.19], "Al44": [0.47, 1.39, 3.52], "N58": [1.5, 0.82, 2.08], "N63": [1.43, 5.74, 4.55], "N84": [1.37, 2.0, 5.07], "N87": [8.86, 6.36, 3.94], "N92": [3.0, 5.75, 2.05], "N104": [0.47, 4.81, 1.57], "N107": [9.72, 2.71, 3.38], "Ir108": [11.11, 3.92, 4.44]}}]}